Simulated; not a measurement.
{"formula": "YCuGa3", "space_group": "I-4m2", "property": "plasma frequency and Fermi velocity", "method": {"name": "r²SCAN", "program": "The DFT code and BoltzTraP2 26.3.1", "known_error": "In our tests on 28 metals, its plasma frequencies missed the measured ones by 13% in the median and were mostly too high, most of all in the magnets Fe and FeSn, at 1.7 and 2.6 times the measured."}, "notes": ["BoltzTraP2 interpolated the bands from 210 irreducible k-points. The sums over the Fermi surface are at 300 K, without spin–orbit coupling. The plasma frequency is Drude's, unscreened. All electrons are taken to have one mean free path λ, which isn't calculated. Correlations that make electrons heavier are left out."], "structure": {"cell": {"a": 4.056, "c": 10.64}, "sites": [["Y", "2a", 0, 0, 0], ["Cu", "2c", 0, 0.5, 0.25], ["Ga", "2d", 0, 0.5, 0.75], ["Ga", "4e", 0, 0, 0.386]], "relaxed_in": "r²SCAN", "starting_structure": "a calculated one from the Materials Project"}, "values": {"plasma_frequency_eV": 4.49, "rms_fermi_velocity_1e5_m_per_s": 8.36, "resistivity_times_mean_free_path_1e-16_ohm_m2": 21.8, "lowest_plasma_frequency_eV": 3.37, "highest_plasma_frequency_eV": 4.95, "resistivity_times_mean_free_path_along_best_axis_1e-16_ohm_m2": 19.1, "resistivity_times_mean_free_path_along_worst_axis_1e-16_ohm_m2": 30.5}, "ground_state": {"method": "r²SCAN", "program": "dft", "energy_above_hull_meV_per_atom": 11, "magnetic_order": "none"}, "notes_on_the_results": {"notes": ["The plasma frequency is 4.95 eV in the ab plane and 3.37 along c, with a root mean square of 4.49. On their own k-mesh, these sums have 0.19 states per eV and atom at the Fermi level.", "The resistivity times λ is 19.1 × 10⁻¹⁶ Ω m² in the ab plane and 30.5 along c, with a harmonic mean of 21.8.", "The remaining notes are on the crystal's structure and ground state.", "The crystal lies 11 meV per atom above another structure of this formula, one built by analogy with a form of SmCuGa₃, in space group I4mm."]}, "run_times": {"this_property": ["r²SCAN single point with band energies, 3 runs (5 atoms, 512 k-points): from 9 s (bands at 89 k-points) to 13 s (bands at 320 k-points) on 4 vCPUs, summing to 34 s.", "BoltzTraP2, band interpolation and Boltzmann transport, 2 runs (5 atoms, 2 bands): 7 s (89 irreducible k-points) and 7 s (210 irreducible k-points) on 4 vCPUs (Intel Xeon).", "Together these used 3.2 vCPU-minutes."]}}